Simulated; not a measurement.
{"formula": "Sr4CaTe5", "space_group": "I4/mmm", "property": "electric field gradients and quadrupole couplings", "method": {"name": "r²SCAN+rVV10", "program": "dft", "known_error": "In our tests on 74 crystals, 83 quadrupole couplings of various elements lay typically 10% from the measured ones, and within 25% four times in five, though small ones can be far off."}, "notes": ["The gradients are for atoms at rest. Vzz is the tensor's principal value of largest size. A coupling is the size of eQVzz/h, for the isotope's tabulated quadrupole moment Q (Stone, IAEA, INDC(NDS)-0833, 2021). A site's number counts its element's sites in the structure's order.", "Spin–orbit coupling is left out, which can move the gradients at and beside Te. In our tests it moved some heavy elements' by next to nothing, and Bi's in Bi₂Se₃ by over half.", "The remaining notes are on the crystal's structure and ground state.", "The gap in r²SCAN+rVV10 is typically 20 to 30% too narrow, by our tests.", "With spin–orbit coupling a gap in r²SCAN+rVV10 is usually too narrow, so it needn't be nearer the real one than the gap without."], "structure": {"cell": {"a": 4.676, "c": 33.005}, "sites": [["Sr", "4e", 0, 0, 0.199], ["Sr", "4e", 0, 0, 0.4011], ["Ca", "2a", 0, 0, 0], ["Te", "2b", 0, 0, 0.5], ["Te", "4e", 0, 0, 0.0974], ["Te", "4e", 0, 0, 0.3002]], "relaxed_in": "r²SCAN+rVV10", "starting_structure": "a calculated one from the Alexandria database"}, "values": {"sites": {"Sr1": {"Vzz_1e21_V_per_m2": 0.83, "asymmetry": 0.0, "isotope": "87Sr", "quadrupole_coupling_size_MHz": 6.12, "highest_NQR_line_MHz": 1.02}, "Sr2": {"Vzz_1e21_V_per_m2": -0.23, "asymmetry": 0.0, "isotope": "87Sr", "quadrupole_coupling_size_MHz": 1.7, "highest_NQR_line_MHz": 0.283}, "Ca": {"Vzz_1e21_V_per_m2": -0.77, "asymmetry": 0.0, "Vzz_axis": "along c (towards a neighbouring Te)", "isotope": "43Ca", "quadrupole_coupling_size_MHz": 0.759, "highest_NQR_line_MHz": 0.163}, "Te1": {"Vzz_1e21_V_per_m2": -7.94, "asymmetry": 0.0}, "Te2": {"Vzz_1e21_V_per_m2": 3.15, "asymmetry": 0.0}, "Te3": {"Vzz_1e21_V_per_m2": 0.67, "asymmetry": 0.0}}}, "ground_state": {"method": "r²SCAN+rVV10", "program": "dft", "energy_above_hull_meV_per_atom": 10, "magnetic_order": "none"}, "run_times": {"this_property": ["r²SCAN+rVV10 single point with electric field gradients (10 atoms, 128 k-points): 22 s on 4 vCPUs (AMD EPYC)."]}}